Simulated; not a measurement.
{"formula": "AgCrZrS4", "space_group": "Imma", "property": "effective masses", "method": {"name": "r²SCAN without spin–orbit coupling or phonons, as the bare bands' conductivity masses, averaged over each edge's carriers at 300 K", "program": "The DFT code and BoltzTraP2 26.3.1", "known_error": "We have no test on magnets, whose masses depend strongly on the functional."}, "notes": ["A carrier's mass is the harmonic mean over directions.", "The distance to the next band is the least at one k-point, among the states within 0.1 eV of the edge.", "The moments are held in their order, which a real crystal may have lost at 300 K. Another order, even of nearly the same energy, can halve or double a heavy mass.", "The remaining notes are on the crystal's structure and ground state.", "r²SCAN can choose the wrong magnetic order, or give one to a crystal that really has none."], "caution": "The crystal's structure or ground state is in some doubt; see the notes after the results.", "structure": {"cell": {"a": 7.368, "b": 7.526, "c": 10.385}, "sites": [["Ag", "4e", 0, 0.25, 0.6387], ["Cr", "4c", 0.25, 0.25, 0.25], ["Zr", "4a", 0, 0, 0], ["S", "8h", 0, 0.0365, 0.2457], ["S", "8i", 0.2371, 0.25, 0.0137]], "relaxed_in": "r²SCAN", "starting_structure": "a calculated one from the Materials Project"}, "values": {"electron_mass_mₑ": 0.56, "electron_masses_by_direction_mₑ": {"along b": 0.38, "along a": 0.52, "along c": 1.3}, "electron_density_of_states_mass_mₑ": 0.56, "effective_density_of_conduction_states_at_300_K_per_cm3": 1.1e+19, "distance_to_the_next_conduction_band_of_its_spin_eV": 0.02, "hole_mass_mₑ": 0.99, "hole_masses_by_direction_mₑ": {"along a": 0.91, "along c": 1.0, "along b": 1.1}, "hole_density_of_states_mass_mₑ": 1.3, "effective_density_of_valence_states_at_300_K_per_cm3": 3.8e+19, "distance_to_the_next_valence_band_of_its_spin_eV": 0.0}, "ground_state": {"method": "r²SCAN", "program": "dft", "energy_above_hull_meV_per_atom": 6, "magnetic_order": "antiferromagnetic"}, "notes_on_the_results": {"notes": ["The magnetic cell is twice as large as the crystal's primitive cell. That folds the bands, so the next band can be the same one, brought from another wavevector.", "The remaining notes are on the crystal's structure and ground state.", "The crystal's relaxation began in space group Ima2 with 14 atoms in the primitive cell, and ended within 0.03 Å of the higher symmetry of space group Imma.", "Learned potentials relaxed some other structures of this formula and put them higher, and DFT didn't calculate them, so one may still be lower.", "Without a U, the gap in r²SCAN of a compound with moments on an open d shell can be several times too narrow."]}, "run_times": {"this_property": ["r²SCAN single point with band energies, 8 runs (28 atoms, 64 k-points, spin-polarised): from 57 s (bands at 26 k-points) to 3.3 min (bands at 160 k-points) on 16 vCPUs (AMD EPYC), summing to 22 min.", "BoltzTraP2, band interpolation and Boltzmann transport (28 atoms, 16 bands, 556 irreducible k-points): 12 s on 4 vCPUs (AMD EPYC).", "Together these used 5.8 vCPU-hours."]}}